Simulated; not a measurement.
{"formula": "Mo2AsP", "space_group": "Imm2", "property": "relaxed structure and formation energy", "method": {"name": "r²SCAN", "program": "dft", "known_error": "On compounds other than oxides and halides in our tests, it missed measured formation enthalpies by 0.06 eV per atom and volumes by 1.6% on average. Its competing phases and elements may have used any of our builds. Put on one zero, their energies agreed within 0.13 meV per atom in nine of ten, but about one magnetic run in fifty ended in another state."}, "notes": ["A learned potential took the relaxation's first steps, and DFT finished it. No distortion of lower symmetry was looked for, except any that an order of spins or orbitals brings, so the crystal may be unstable against one.", "The hull is built from a list of measured and predicted phases of these elements, in the same method. Most of those were relaxed by a learned potential and then loosely by DFT, which in a few left the potential's cell as it was.", "In our tests the cohesive energies of 22 transition metals missed by 0.4 eV per atom on average, and a compound carries its elements' errors in proportion.", "The states at the Fermi level are averaged over about 0.1 eV.", "A label such as Mo1 counts that element's sites, in the structure's order.", "Our list of phases has no other structure of this formula, so none was compared."], "values": {"formation_energy_eV_per_atom": -0.442, "energy_above_hull_meV_per_atom": 68, "cohesive_energy_eV_per_atom": 4.82, "band_gap_eV": 0.0, "states_at_fermi_level_per_eV_per_atom": 0.64, "unenhanced_sommerfeld_coefficient_mJ_per_K2_per_mol_of_atoms": 1.51, "density_g_per_cm3": 8.07, "volume_Å3_per_atom": 15.32, "magnetic_order": "none", "dimensions_of_bonding": 3, "is_polar": true, "nearest_neighbours_Å": {"Mo–P": 2.46, "Mo–As": 2.53}, "neighbours": {"Mo1": "2 P at 2.46 Å, 4 As at 2.53 Å and 6 Mo (2 at 3.17 and 4 at 3.27 Å) [MoP₂As₄ trigonal prism]", "Mo2": "4 P at 2.47 Å, 2 As at 2.58 Å and 6 Mo (2 at 3.17 and 4 at 3.27 Å) [MoP₄As₂ trigonal prism]", "As": "6 Mo (4 at 2.53 and 2 at 2.58 Å)", "P": "6 Mo (2 at 2.46 and 4 at 2.47 Å)"}, "lowest_mixture_of_other_formulas": [{"formula": "MoP", "space_group": "P-6m2", "share_of_atoms": 0.5, "formation_energy_eV_per_atom": -0.709, "structure_is_from": "the Materials Project"}, {"formula": "Mo5As4", "space_group": "I4/m", "share_of_atoms": 0.321, "formation_energy_eV_per_atom": -0.315, "structure_is_from": "the Materials Project"}, {"formula": "Mo2As3", "space_group": "C2/m", "share_of_atoms": 0.179, "formation_energy_eV_per_atom": -0.299, "structure_is_from": "the Materials Project"}], "energy_above_that_mixture_meV_per_atom": 68}, "structure": {"cell": {"a": 3.27, "b": 3.272, "c": 11.453}, "sites": [["Mo", "2a", 0, 0, 0], ["Mo", "2b", 0, 0.5, 0.2631], ["As", "2a", 0, 0, 0.5891], ["P", "2b", 0, 0.5, 0.8398]], "relaxed_in": "r²SCAN", "before_relaxation": {"source": "a calculated one from the Alexandria database", "space_group": "Imm2", "cell": {"a": 3.285, "b": 3.29, "c": 11.506}, "sites": [["Mo", "2a", 0, 0, 0], ["Mo", "2b", 0, 0.5, 0.2637], ["As", "2a", 0, 0, 0.5896], ["P", "2b", 0, 0.5, 0.8401]]}}, "notes_on_the_results": {"notes": ["Through its 4 As and 2 P, Mo1 shares faces with 2 Mo, edges with 6 Mo, and corners with 12 Mo (Mo–P/As–Mo 132 to 136°). Through its 2 As and 4 P, Mo2 shares faces with 2 Mo, edges with 6 Mo, and corners with 12 Mo (Mo–P/As–Mo 135 to 138°).", "The formation energy is relative to bcc Mo, black As (not its usual form) and black P (measured enthalpies usually start from red P or else from white P, which lies higher).", "No lower state came from starting with parallel or opposed spins."]}, "run_times": {"relaxation_and_ground_state": ["The learned potential PET-MAD, first guess at the structure, which DFT may not use (4 atoms): 9 s on 4 vCPUs (AMD EPYC).", "r²SCAN single point, 11 runs: from 6 s (4 atoms, 512 k-points, light settings) to 17 s (8 atoms, 288 k-points, spin-polarised, light settings) on 4 vCPUs (AMD EPYC), summing to 2.1 min.", "r²SCAN relaxation (4 atoms, 720 k-points, 5 steps): 18 s on 4 vCPUs (AMD EPYC).", "r²SCAN relaxation (4 atoms, 3,200 k-points, 5 steps): 11 s on 16 vCPUs (AMD EPYC).", "r²SCAN single point with band energies (4 atoms, 768 k-points, bands at 503 k-points): 20 s on 4 vCPUs (AMD EPYC).", "Together these used 14 vCPU-minutes."]}}